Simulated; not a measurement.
{"series": "Loss of OiPr from MCl3(OiPr) as a radical, in the gas", "what_changes": "the central atom, M", "about": "These values are gathered from the members' own records, and the series may have further members that aren't given here. A pair of members is compared in the methods that have both. The methods disagree on it if two put it in opposite orders, each by more than any stated margin, and it's otherwise too close to tell if one is within that margin. Signs are counted likewise. A percentage is null where the mean size is within the margin. Agreement between methods doesn't show that they're right.", "quantities": [{"quantity": "the reaction's enthalpy at 298 K, in kJ/mol", "methods_and_checks": [{"for": ["TiCl3(OiPr)", "ZrCl3(OiPr)", "HfCl3(OiPr)", "VCl3(OiPr)"], "about": "Single points, in Gaussian bases, on PBE0-D3(BJ) structures, with shared vibrational and spin–orbit terms. CCSD(T) is in a triple-zeta basis, with MP2's correction to quadruple zeta. A member may never have been made. The check that follows covers only the members that are marked as within it. On 30 measured transition metals' bond enthalpies (nearly all to F, Cl or methyl, and none of them to Zr or Hf), ωB97M-V is off by a mean of 18 kJ/mol (4.8%), and passes the marks that were set beforehand."}, {"for": ["SiCl3(OiPr)", "GeCl3(OiPr)", "SnCl3(OiPr)"], "about": "Single points, in Gaussian bases, on PBE0-D3(BJ) structures, with shared vibrational and spin–orbit terms. CCSD(T) is in a triple-zeta basis, with MP2's correction to quadruple zeta. A member may never have been made. The check that follows covers only the members that are marked as within it. On 36 measured main-group bond enthalpies (nearly all to H, halogens or alkyls, and none of them to Ga or In), ωB97M-V is off by a mean of 10 kJ/mol (3.1%), and passes the marks that were set beforehand."}], "members": [{"member": "TiCl3(OiPr)", "note": "ωB97M-V's reaction energy is 41 kJ/mol below CCSD(T)'s 434 (both electronic), so the main value is unsure.", "ωB97M-V": 382.0, "PBE0-D3(BJ)": 388.1, "r²SCAN-D4": 414.8, "ωB97M(2)": 417.3, "CCSD(T)": 422.7}, {"member": "ZrCl3(OiPr)", "ωB97M-V": 491.3, "PBE0-D3(BJ)": 480.0, "r²SCAN-D4": 478.9, "ωB97M(2)": 501.1, "CCSD(T)": 504.2}, {"member": "HfCl3(OiPr)", "ωB97M-V": 518.8, "PBE0-D3(BJ)": 504.0, "r²SCAN-D4": 502.9, "ωB97M(2)": 529.0, "CCSD(T)": 537.9}, {"member": "VCl3(OiPr)", "note": "ωB97M-V's reaction energy is 41 kJ/mol below CCSD(T)'s 361 (both electronic), so the main value is unsure. The DFT code warned of VCl3 in CCSD(T) (reference not lowest), so that method's value is less sure.", "ωB97M-V": 308.9, "PBE0-D3(BJ)": 314.1, "r²SCAN-D4": 349.7, "ωB97M(2)": 357.9, "CCSD(T)": 349.8}, {"member": "SiCl3(OiPr)", "ωB97M-V": 500.2, "PBE0-D3(BJ)": 468.5, "r²SCAN-D4": 462.8, "ωB97M(2)": 505.1, "CCSD(T)": 506.5}, {"member": "GeCl3(OiPr)", "ωB97M-V": 358.8, "PBE0-D3(BJ)": 342.0, "r²SCAN-D4": 335.7, "ωB97M(2)": 377.0, "CCSD(T)": 380.6}, {"member": "SnCl3(OiPr)", "ωB97M-V": 308.1, "PBE0-D3(BJ)": 289.5, "r²SCAN-D4": 285.2, "ωB97M(2)": 322.5, "CCSD(T)": 323.3}], "agreement": {"margin": 4.0, "all methods": {"on_each_member's_sign": {"agree": 7, "disagree": 0}, "on_each_pair's_order": {"agree": 18, "disagree": 2, "too_close_to_tell": 1}}, "PBE0-D3(BJ) against ωB97M-V": {"on_each_member's_sign": {"agree": 7, "disagree": 0}, "on_each_pair's_order": {"agree": 19, "disagree": 1, "too_close_to_tell": 1}, "mean_difference": -11.7, "mean_absolute_difference_as_percent_of_the_mean_size": 3.6, "mean_absolute_difference_in_changes_between_members_as_percent_of_their_mean_size": 14.5}, "r²SCAN-D4 against ωB97M-V": {"on_each_member's_sign": {"agree": 7, "disagree": 0}, "on_each_pair's_order": {"agree": 18, "disagree": 2, "too_close_to_tell": 1}, "mean_difference": -5.44, "mean_absolute_difference_as_percent_of_the_mean_size": 6.5, "mean_absolute_difference_in_changes_between_members_as_percent_of_their_mean_size": 31.1}, "ωB97M(2) against ωB97M-V": {"on_each_member's_sign": {"agree": 7, "disagree": 0}, "on_each_pair's_order": {"agree": 19, "disagree": 0, "too_close_to_tell": 2}, "mean_difference": 20.3, "mean_absolute_difference_as_percent_of_the_mean_size": 4.9, "mean_absolute_difference_in_changes_between_members_as_percent_of_their_mean_size": 16.7}, "CCSD(T) against ωB97M-V": {"on_each_member's_sign": {"agree": 7, "disagree": 0}, "on_each_pair's_order": {"agree": 19, "disagree": 0, "too_close_to_tell": 2}, "mean_difference": 22.4, "mean_absolute_difference_as_percent_of_the_mean_size": 5.5, "mean_absolute_difference_in_changes_between_members_as_percent_of_their_mean_size": 14.5}}}, {"quantity": "the length of the bond that breaks, in Å", "methods_and_checks": ["Relaxed in PBE0-D3(BJ), in the DFT code. On 33 measured gas-phase bond lengths, PBE0-D3(BJ) is off by a mean of 0.009 Å (0.5%), and passes the marks that were set beforehand."], "members": [{"member": "TiCl3(OiPr)", "PBE0-D3(BJ)": 1.715}, {"member": "ZrCl3(OiPr)", "PBE0-D3(BJ)": 1.859}, {"member": "HfCl3(OiPr)", "PBE0-D3(BJ)": 1.857}, {"member": "VCl3(OiPr)", "PBE0-D3(BJ)": 1.705}, {"member": "SiCl3(OiPr)", "PBE0-D3(BJ)": 1.604}, {"member": "GeCl3(OiPr)", "PBE0-D3(BJ)": 1.731}, {"member": "SnCl3(OiPr)", "PBE0-D3(BJ)": 1.93}]}]}